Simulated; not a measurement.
{"formula": "ZnGa12Al6", "space_group": "R-3", "property": "relaxed structure and formation energy", "method": {"name": "r²SCAN", "program": "dft", "known_error": "On alloys and other crystals with few anions or none in our tests, it missed measured formation enthalpies by 0.05 eV per atom and volumes by 1.5% on average. Its competing phases and elements may have used any of our builds. Put on one zero, their energies agreed within 0.13 meV per atom in nine of ten, but about one magnetic run in fifty ended in another state."}, "notes": ["The hull is built from a list of measured and predicted phases of these elements, in the same method. Most of those were relaxed by a learned potential and then loosely by DFT, which in a few left the potential's cell as it was.", "The states at the Fermi level are averaged over about 0.1 eV.", "A label such as Ga1 counts that element's sites, in the structure's order.", "The formation energy is relative to hcp Zn, α-Ga and fcc Al.", "Our list of phases has no other structure of this formula, so none was compared."], "structure": {"cell": {"a": 10.725, "c": 10.578}, "sites": [["Zn", "3a", 0, 0, 0], ["Ga", "18f", 0.0481, 0.254, 0.9351], ["Ga", "18f", 0.0553, 0.2563, 0.4416], ["Al", "18f", 0.0347, 0.1688, 0.6968]], "relaxed_in": "r²SCAN", "before_relaxation": {"source": "a calculated one from the Alexandria database", "space_group": "R-3", "cell": {"a": 11.004, "c": 10.414}, "sites": [["Zn", "3a", 0, 0, 0], ["Ga", "18f", 0.0546, 0.2578, 0.9382], ["Ga", "18f", 0.0581, 0.2593, 0.4422], ["Al", "18f", 0.0333, 0.1618, 0.6995]]}}, "values": {"formation_energy_eV_per_atom": 0.095, "energy_above_hull_meV_per_atom": 95, "cohesive_energy_eV_per_atom": 2.91, "band_gap_eV": 0.0, "states_at_fermi_level_per_eV_per_atom": 0.39, "unenhanced_sommerfeld_coefficient_mJ_per_K2_per_mol_of_atoms": 0.91, "density_g_per_cm3": 5.03, "volume_Å3_per_atom": 18.49, "magnetic_order": "none", "dimensions_of_bonding": 3, "is_polar": false, "nearest_neighbours_Å": {"Zn–Ga": 2.6, "Ga–Al": 2.63}, "neighbours": {"Zn": "6 Ga at 2.60 Å", "Ga1": "1 Zn at 2.60 Å, 3 Al (1 at 2.66, 1 at 2.68 and 1 at 3.09 Å) and 5 Ga at 2.68 to 3.11 Å", "Ga2": "4 Al at 2.63 to 2.83 Å and 5 Ga at 2.68 to 3.12 Å", "Al": "7 Ga at 2.63 to 3.09 Å and 2 Al at 2.87 Å"}, "shortest_distances_of_other_pairs_Å": {"Zn–Al": 3.61}, "lowest_mixture_of_other_formulas": [{"formula": "Ga", "share_of_atoms": 0.632}, {"formula": "Al", "share_of_atoms": 0.316}, {"formula": "Zn", "share_of_atoms": 0.053}], "energy_above_that_mixture_meV_per_atom": 95}, "notes_on_the_results": {"notes": ["DFT reaches this structure both by itself and after a learned potential has taken the relaxation's first steps. No distortion of lower symmetry was looked for, except any that an order of spins or orbitals brings, so the crystal may be unstable against one.", "No moments survive from a start with parallel spins."]}, "run_times": {"relaxation_and_ground_state": ["The learned potential PET-MAD, first guess at the structure, which DFT may not use (19 atoms): 12 s on 4 vCPUs (AMD EPYC).", "r²SCAN single point, 3 runs (19 atoms): from 9 s (100 k-points, light settings) to 12 s (28 k-points, spin-polarised) on 4 vCPUs (AMD EPYC), summing to 32 s.", "r²SCAN single point, 2 runs (19 atoms): 8 s (100 k-points, spin-polarised, light settings) and 15 s (275 k-points) on 16 vCPUs (Intel Xeon).", "r²SCAN relaxation, 5 runs (19 atoms): from 9 s (54 k-points, 5 steps) to 51 s (275 k-points, 8 steps) on 16 vCPUs, summing to 2.1 min.", "r²SCAN single point with band energies (19 atoms, 162 k-points, bands at 108 k-points): 11 s on 16 vCPUs (AMD EPYC).", "Together these used 45 vCPU-minutes."]}}